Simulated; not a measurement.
{"material": "amorphous Si₉₅H₅ at 2.404 g/cm³", "family": "covalent amorphous films", "design": {"base": "Si", "second": "H", "second_percent": 5, "third": null, "third_percent": 0, "fourth": null, "fourth_percent": 0, "packing": 104}, "nominal_atomic_percent": {"H": 5.0, "Si": 95.0}, "method": "One cell of this glass, which learned potentials quenched from the melt and DFT then relaxed. One cell's values scatter about the glass's. Springs hindered gas molecules from forming while it was hot, and where there is Si they also hinder any O from bonding to C or H. The density is an input. So fast a quench leaves far more dangling bonds than a real film has, and the composition may really crystallise or unmix. VASP then calculated the cells in r²SCAN+rVV10 at one k-point, without spin. A cell counts as relaxed if no force is over 0.15 eV/Å. A learned potential proposes how the ions follow a strain or a field, and directions in which it slides are pinned. That can leave one cell's modulus a fifth too high. The moduli are Voigt's averages, an upper bound. Neighbours are counted within 0.4 Å of the sum of their covalent radii but not across four-membered rings, and their means are over the atoms other than hydrogen. The mean bond length averages each kind of bond's median, and leaves out bonds to hydrogen. The formation energy is from the elements' crystals and molecules, whose runs had their own cutoff and k-meshes, with no correction. The electrons' responses are plain r²SCAN's. The spectrum is of independent electrons on a finer mesh, with the empty bands raised by HSE06's shift. The index is at 633 nm, from ε∞ in a finite field, with that spectrum's dispersion. A defect's absorption can pull a cell's index below √ε∞.", "check_against_measurements": {"summary": "Against measurements on deposited films, at their measured densities, this method's mean error, and its root-mean-square error in a change, were: Young's modulus 15% high and 31% (9 cases, and 4 with no value); index 31% high and 76% (10 cases, and 7 with no value); dielectric constant κ 4% low and 23% (13 cases, and 1 with no value). Over amorphous materials of all sorts, they were 1% high and 2% for 50 bond lengths, and 1% high and 13% for 53 coordination numbers. The index did no better than predicting no change. No formation energy or thermal conductivity was compared.", "properties": {"Young's modulus": {"bar": "missed, with an error in a change of 31%, against a bar of 22% and 143% for predicting no change", "least_change_taken_as_resolved": "37%"}, "dielectric constant κ": {"bar": "missed, with an error in a change of 23%, against a bar of 15% and 40% for predicting no change", "least_change_taken_as_resolved": "27%"}, "mean bond length": {"bar": "missed, with an error in a change of 2.7% among films, against a bar of 2% and 22% for predicting no change", "least_change_taken_as_resolved": "4%"}, "mean coordination number": {"bar": "missed, with an error in a change of 13% (15% among films), against a bar of 10% and 69% for predicting no change", "least_change_taken_as_resolved": "17%"}}, "failed": {"refractive index": "an error in a change of 76%, against a bar of 3.5% and 18% for predicting no change"}}, "atoms_in_the_cell": {"H": 6, "Si": 99}, "density_g_per_cm3": 2.404, "youngs_modulus_gpa": 119.801, "mean_coordination": 4.04, "mean_bond_length_angstrom": 2.343, "formation_energy_ev_per_atom": 0.276, "pressure_gpa": 2.757, "bulk_modulus_gpa": 83.993, "shear_modulus_gpa": 47.454, "hse06_gap_between_levels_at_gamma_ev": 0.296, "failures": ["It gave no response to a field. Its gap in r²SCAN is under 0.25 eV, which is too narrow for a finite field."], "structure_from_the_learned_potential": {"cubic_cell_side_angstrom": 12.439, "positions_angstrom": {"H": [[4.468, 4.656, 8.632], [7.913, 6.647, 1.391], [1.299, 2.453, 3.453], [3.629, 1.103, 4.456], [4.084, 5.98, 5.732], [3.522, 4.206, 1.804]], "Si": [[4.371, 6.066, 4.266], [0.018, 10.251, 6.164], [1.966, 11.805, 8.548], [3.699, 2.516, 7.13], [11.482, 6.113, 8.019], [3.781, 0.536, 11.91], [4.216, 1.579, 3.156], [11.526, 2.077, 1.3], [12.165, 9.166, 2.687], [3.203, 7.711, 12.118], [0.557, 0.273, 1.499], [4.136, 10.926, 8.214], [10.85, 11.854, 7.166], [6.455, 6.465, 1.658], [12.275, 12.386, 3.741], [2.0, 9.661, 3.144], [4.79, 3.809, 3.578], [8.662, 5.965, 10.733], [0.926, 9.726, 8.225], [9.484, 1.165, 10.426], [6.946, 4.4, 6.782], [3.439, 10.697, 1.607], [4.511, 9.444, 10.02], [9.117, 2.264, 8.364], [11.07, 2.524, 11.532], [9.591, 11.161, 1.085], [2.096, 4.175, 7.843], [7.528, 1.172, 11.901], [2.34, 7.915, 7.805], [6.798, 1.015, 5.427], [6.287, 3.168, 12.238], [6.772, 4.726, 10.62], [1.946, 5.388, 9.909], [0.321, 2.865, 8.494], [12.18, 6.182, 10.229], [10.658, 1.452, 4.699], [0.716, 11.174, 12.099], [5.132, 2.017, 8.977], [5.852, 11.937, 11.533], [7.191, 9.232, 3.056], [1.807, 0.22, 10.701], [6.518, 9.687, 11.96], [2.367, 3.764, 11.452], [2.164, 4.407, 1.205], [0.838, 6.556, 4.726], [9.269, 7.584, 12.253], [10.898, 3.582, 5.581], [1.16, 6.095, 6.921], [5.5, 3.024, 5.662], [10.8, 3.864, 7.866], [6.935, 9.149, 9.748], [1.953, 6.688, 1.281], [8.252, 9.314, 0.979], [6.405, 4.15, 1.933], [5.349, 10.662, 2.961], [10.938, 10.668, 11.601], [5.464, 7.663, 12.41], [11.31, 9.403, 9.226], [3.426, 7.24, 9.81], [11.893, 8.382, 4.841], [11.903, 4.873, 3.948], [8.79, 10.122, 4.547], [4.338, 2.6, 11.127], [2.871, 9.976, 11.897], [6.298, 0.375, 3.163], [2.875, 0.545, 1.589], [1.668, 11.392, 4.91], [0.569, 3.395, 2.548], [8.659, 6.465, 4.56], [4.0, 9.107, 6.633], [2.279, 0.68, 6.456], [2.592, 7.366, 3.42], [3.959, 10.619, 4.852], [9.07, 0.848, 6.375], [5.86, 12.225, 9.204], [7.792, 10.979, 8.601], [11.337, 8.266, 11.308], [7.307, 10.343, 6.368], [8.126, 0.476, 1.594], [10.09, 7.983, 7.811], [8.203, 7.333, 8.946], [8.439, 3.744, 3.01], [0.231, 0.856, 7.406], [8.672, 4.267, 5.28], [10.011, 11.451, 9.44], [9.726, 8.239, 5.54], [5.166, 5.811, 9.287], [6.564, 6.512, 7.573], [10.653, 6.094, 0.873], [6.131, 8.296, 6.193], [7.095, 3.281, 8.78], [0.758, 2.292, 10.67], [12.329, 7.649, 0.938], [9.932, 5.495, 2.901], [10.638, 4.829, 11.337], [5.434, 11.76, 6.272], [6.477, 7.199, 4.031], [9.642, 1.834, 2.629], [10.634, 10.853, 3.126]]}}, "structure_relaxed_by_dft": {"cubic_cell_side_angstrom": 12.439, "positions_angstrom": {"H": [[4.463, 4.621, 8.716], [7.906, 6.609, 1.322], [1.289, 2.454, 3.477], [3.559, 1.134, 4.555], [4.039, 5.993, 5.76], [3.531, 4.201, 1.785]], "Si": [[4.349, 6.077, 4.291], [0.058, 10.237, 6.123], [1.867, 11.757, 8.635], [3.747, 2.532, 7.174], [11.479, 6.072, 7.999], [3.792, 0.584, 11.974], [4.16, 1.582, 3.231], [11.504, 2.069, 1.302], [12.087, 9.128, 2.631], [3.177, 7.706, 12.064], [0.535, 0.275, 1.522], [4.065, 11.023, 8.033], [10.925, 11.787, 7.21], [6.455, 6.416, 1.625], [12.323, 12.349, 3.778], [1.891, 9.617, 3.11], [4.762, 3.811, 3.609], [8.67, 6.012, 10.708], [0.941, 9.651, 8.179], [9.511, 1.137, 10.448], [6.991, 4.406, 6.811], [3.374, 10.706, 1.644], [4.305, 9.603, 9.917], [9.161, 2.236, 8.385], [11.076, 2.539, 11.531], [9.563, 11.234, 1.14], [2.154, 4.192, 7.863], [7.54, 1.175, 11.899], [2.378, 7.895, 7.668], [6.891, 1.052, 5.395], [6.307, 3.177, 12.244], [6.81, 4.737, 10.64], [1.974, 5.444, 9.92], [0.396, 2.814, 8.462], [12.207, 6.222, 10.199], [10.691, 1.413, 4.691], [0.678, 11.206, 12.109], [5.157, 2.012, 9.015], [5.84, 11.94, 11.593], [7.202, 9.204, 3.063], [1.824, 0.237, 10.756], [6.577, 9.705, 11.99], [2.372, 3.788, 11.441], [2.158, 4.383, 1.202], [0.823, 6.549, 4.681], [9.285, 7.595, 12.249], [10.907, 3.56, 5.562], [1.16, 6.056, 6.869], [5.556, 3.037, 5.683], [10.854, 3.805, 7.853], [6.802, 9.16, 9.765], [1.939, 6.659, 1.236], [8.309, 9.312, 1.011], [6.382, 4.111, 1.951], [5.376, 10.648, 2.865], [10.871, 10.675, 11.673], [5.367, 7.8, 0.188], [11.327, 9.295, 9.162], [3.456, 7.279, 9.706], [11.878, 8.377, 4.811], [11.875, 4.873, 3.926], [8.766, 10.163, 4.58], [4.346, 2.628, 11.144], [2.794, 9.97, 11.95], [6.253, 0.382, 3.157], [2.847, 0.574, 1.632], [1.759, 11.282, 4.833], [0.561, 3.384, 2.547], [8.635, 6.483, 4.532], [3.978, 9.15, 6.49], [2.471, 0.622, 6.428], [2.584, 7.36, 3.367], [4.074, 10.736, 4.77], [9.149, 0.819, 6.407], [5.794, 12.197, 9.259], [7.761, 10.985, 8.672], [11.313, 8.321, 11.305], [7.298, 10.353, 6.429], [8.074, 0.51, 1.609], [10.042, 7.915, 7.772], [8.127, 7.347, 8.925], [8.424, 3.728, 3.034], [0.375, 0.778, 7.407], [8.695, 4.29, 5.292], [10.01, 11.372, 9.492], [9.707, 8.248, 5.518], [5.176, 5.797, 9.324], [6.504, 6.501, 7.563], [10.629, 6.051, 0.835], [6.116, 8.305, 6.208], [7.143, 3.274, 8.808], [0.769, 2.305, 10.667], [12.298, 7.606, 0.894], [9.906, 5.496, 2.869], [10.661, 4.848, 11.271], [5.492, 11.851, 6.233], [6.451, 7.214, 4.041], [9.628, 1.824, 2.65], [10.626, 10.864, 3.156]]}}, "run_times": ["melt and quenches on learned NEPs in LAMMPS, and an anneal on PET-MAD-S 1.6, 6 runs (101 to 106 atoms): 3,317 to 3,671 s each on 4 vCPUs (AMD EPYC).", "r²SCAN+rVV10 relaxation in VASP, 6 runs (101 to 106 atoms): 135 to 856 s each on 16 vCPUs (AMD EPYC).", "a step, with no result, 4 runs: 34 to 114 s each on 16 vCPUs (AMD EPYC, Intel Xeon).", "r²SCAN+rVV10 elastic constants in VASP, 6 runs (101 to 106 atoms): 477 to 662 s each on 16 vCPUs (AMD EPYC, Intel Xeon).", "HSE06 levels in VASP, 4 runs (101 to 106 atoms): 58 to 277 s each on 16 vCPUs (AMD EPYC, Intel Xeon).", "r²SCAN optical spectrum in VASP, 4 runs (101 to 106 atoms): 197 to 329 s each on 16 vCPUs (AMD EPYC, Intel Xeon)."]}